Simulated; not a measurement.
{"step": "Ir(Me-amd)(CO)* → Ir(Me-amd)* + CO*", "abbreviations": {"Me-amd": "N,N'-dimethylacetamidinate, C4H9N2"}, "face": "Ir(111)", "about": "Part of a network of reactions for the thermal atomic layer deposition of Ir on itself. The slab was cut from the crystal at rev-vdW-DF2's lattice (a = 3.859 Å), and is 11.1 Å thick, with its lowest 67% of atoms held. In rev-vdW-DF2's tests of this slab with Cl, CO and an adatom, a finer k-mesh than the energies' moved an energy of adsorption by up to 0.02 eV (1.0%), a wider cell (where the site was the same) by 0.05 eV (2.3%), and more held layers by 0.06 eV (2.9%), where the percentages are of those energies' mean size.", "method": "Plane-wave PAW DFT in our DFT code. rev-vdW-DF2 made the structures and vibrations, from starts that learned potentials proposed, and r²SCAN+rVV10, optB88-vdW and RPBE are single points on those structures. optB88-vdW is close kin to rev-vdW-DF2, so their agreement shows little, and RPBE has no dispersion, so it binds large fragments too weakly. A star marks what is adsorbed. Each fragment is alone in its cell on a clean face, where a film that grows is crowded and rough. Energies are electronic, with no zero-point energy unless they say so. The slab is Ir96, with its lowest 64 atoms held, in a cell of 1.03 nm² by 30 Å, with a dipole correction. Its k-mesh is 2×2 shifted for structures and 3×3 shifted for energies, which are extrapolated from a Gaussian smearing of 0.2 eV. Each energy had a search for lower electronic states. rev-vdW-DF2's also tested for a magnet, and the other methods have spin only where it found one. Wavenumbers are with the slab held still, so by the reduced mass the stretch of a bond to one of its atoms is too low, by up to about half where that atom is much the lighter. Reactants and products are each at their lowest found, and apart, from runs that aren't among those timed here. Atoms count as bonded within 1.22 times the sum of their covalent radii plus 0.1 Å, and hollows of different stacking aren't told apart.", "search": "The learned potential PET-MAD began 18 scans and 40 guesses with the bonds half made, and refined the lowest, which it also tried at 24 other places. Another learned potential climbed from 32 copies of the lowest tops. DFT tried 4 of the lowest paths, and a lower one may exist. Moves between sites and conformers are taken to be faster than the step. One calculator jumped between all these structures, which is the likely cause of any warning on its trajectory's energy.", "known_errors": ["Against 15 barriers of small molecules on Ru, Rh, Ir and NiAl, derived from measurements (three are those of functionals that match molecular beams, one of them RPBE), the mean absolute error was 0.41 eV (46% of the mean size) in rev-vdW-DF2, 0.50 (55%) in r²SCAN+rVV10, 0.35 (39%) in optB88-vdW and 0.16 (18%) in RPBE. On average rev-vdW-DF2 put the 7 from the gas 0.56 eV (77%) too low, the 5 splittings on the surface 0.29 eV (31%) too low and the 3 recombinations 0.28 eV (22%) too high. In rev-vdW-DF2, 29 differences between them of over 0.2 eV (0.87 on average) were 58% off, and 86% had the right sign. So rev-vdW-DF2 missed our pass mark (0.2 eV and 25%, with differences under 50% off and 85% right in sign). RPBE met it. Trends between faces are barely tested. No measured case had a halogen, a precursor or a large ligand, or was on Mo or a silicide.", "In all 26 whole reactions that were checked against tabulated enthalpies (of metal halides, carbonyls and RuO₄), all four methods put the way from the gaseous precursor to the film too far uphill, by a mean 1.6 to 1.9 eV a molecule (47% to 57% of the mean size). Their spread doesn't show this error, and how it's shared among the steps is unknown.", "A random 162 steps were searched again on PET-MAD alone, about three times as hard and from another seed. In rev-vdW-DF2 its top was over 0.1 eV lower (about 14% of a typical barrier) in 24, and that much higher in 11. Only 10 of the lower ones were converged saddles that lead to the products, and those were at most 0.5 eV lower.", "As a test of the program alone, VASP made r²SCAN+rVV10 single points on the same structures for 1099 steps of smaller fragments without spin. Its barriers differed from our DFT code's by a mean 0.004 eV (0.6% of their mean size), and by at most 0.03."], "outcome": "The top is a saddle that was converged on DFT's forces, with a negative curvature along its mode. DFT relaxations from its two sides gave the structures before and after it. Those could stop at 0.05 eV/Å, so either may be a shelf and no true minimum.", "top_above_the_reactants_eV": {"rev-vdW-DF2": 0.57, "r²SCAN+rVV10": 0.67, "optB88-vdW": 0.54, "RPBE": -0.01, "range": "0.68 eV, 152% of their mean size (0.13 eV without RPBE)"}, "reaction_energy_eV": {"rev-vdW-DF2": 0.04, "r²SCAN+rVV10": 0.1, "optB88-vdW": 0.02, "RPBE": -0.7, "range": "0.80 eV, 372% of their mean size (0.08 eV without RPBE)", "signs": "differ, but only by RPBE's"}, "rates": {"about": "By transition-state theory, at kT/h over the highest in free energy of the top and the two sides, with no tunnelling, diffusion or count of equivalent paths. Where two fragments meet, a constant is per site, and is to be multiplied by both coverages. The adsorbate's atoms vibrate harmonically on a rigid slab, with imaginary modes and those under 50 cm⁻¹ raised to that, which understates the entropy of what is loosely bound.", "°C": [200, 300, 400], "forward": {"rev-vdW-DF2_zero_point_change_to_the_top_eV": -0.05, "rev-vdW-DF2_prefactor_over_the_top_at_300_°C_per_s": "3.3e+14", "log10_rate_constant_per_s": {"rev-vdW-DF2": [8.9, 9.9, 10.7], "r²SCAN+rVV10": [7.8, 9.1, 10.0], "optB88-vdW": [9.3, 10.3, 11.0], "RPBE": [13.0, 13.1, 13.1], "range": [5.2, 4.0, 3.1], "range_without_RPBE": [1.5, 1.2, 1.0]}}, "backward": {"rev-vdW-DF2_zero_point_change_to_the_top_eV": -0.02, "rev-vdW-DF2_prefactor_over_the_top_at_300_°C_per_s": "2.8e+12", "log10_rate_constant_per_s": {"rev-vdW-DF2": [7.0, 7.9, 8.6], "r²SCAN+rVV10": [6.6, 7.7, 8.4], "optB88-vdW": [7.2, 8.2, 8.8], "RPBE": [3.2, 4.6, 5.6], "range": [4.0, 3.6, 3.2], "range_without_RPBE": [0.6, 0.5, 0.4]}}}, "in_rev-vdW-DF2": {"apart": {"Ir(Me-amd)(CO)*": "Ir to 3 Ir; N to 1 Ir (×2); C to 1 Ir", "Ir(Me-amd)*": "Ir to 3 Ir", "CO*": "C to 1 Ir"}, "along_the_path": {"before": {"eV_against_the_top_on_the_structures_mesh": -0.3, "parting_Ir1–C17_Å": 1.99, "bonded": "Ir to 3 Ir; C to 1 Ir"}, "top": {"eV_against_the_top_on_the_structures_mesh": 0.0, "parting_Ir1–C17_Å": 2.47, "bonded": "Ir to 4 Ir; C to 1 Ir"}, "after": {"eV_against_the_top_on_the_structures_mesh": -0.4, "parting_Ir1–C17_Å": 3.47, "bonded": "Ir to 3 Ir; C to 1 Ir"}}, "at_the_top": {"bonds_to_the_slab_Å": {"Ir1–Ir(s)": [2.46, 2.53, 2.95, 3.07], "C17–Ir(s)": [1.87]}, "own_bonds_Å": {"Ir1–N6": 2.13, "C2–N6": 1.45, "Ir1–C7": 2.5, "N6–C7": 1.32, "C7–C8": 1.49, "Ir1–N12": 1.99, "C7–N12": 1.36, "N12–C13": 1.45, "Ir1–C17": 2.47, "C17–O18": 1.17}, "bader_charge_e": 0.12, "bader_charges_e": {"Ir1": 0.47, "C2": 0.35, "N6": -1.08, "C7": 0.99, "C8": 0.01, "N12": -1.04, "C13": 0.35, "C17": 0.88, "O18": -1.1}, "work_function_eV": {"clean": 5.75, "with_it": 4.36}, "d_band_centre_of_the_bonded_atoms_when_clean_eV": -2.13, "largest_move_of_a_slab_atom_Å": 0.3, "wavenumbers_cm-1": "141i 38 41 52 66 73 90 104 117 122 141 163 178 201 237 268 287 322 391 447 487 523 549 573 787 905 1001 1039 1065 1079 1119 1137 1196 1342 1358 1386 1403 1408 1419 1424 1431 1441 1451 1535 1893 2875 2885 2940 2960 2963 3013 3018 3026 3054", "structure_Å": "Ir1 0.00 0.00 2.04; C2 -2.53 1.20 3.71; H3 -3.02 1.11 4.70; H4 -2.27 2.26 3.55; H5 -3.25 0.90 2.93; N6 -1.33 0.40 3.66; C7 -1.25 -0.87 4.02; C8 -2.27 -1.66 4.78; H9 -2.93 -2.17 4.06; H10 -1.79 -2.43 5.39; H11 -2.88 -1.01 5.41; N12 -0.12 -1.39 3.47; C13 0.24 -2.79 3.51; H14 -0.45 -3.42 2.93; H15 0.25 -3.14 4.56; H16 1.25 -2.91 3.09; C17 0.32 2.44 2.15; O18 0.50 2.84 3.24; Ir(s) 0.11 -2.31 0.02; Ir(s) -1.38 0.01 0.01; Ir(s) 0.11 2.38 0.30; Ir(s) 1.58 -0.01 0.06"}}, "run_times": ["a search for a fragment's poses with the learned potential PET-MAD (114 atoms): 949 s on 16 vCPUs (AMD EPYC).", "a search for a step's saddles with the learned potential PET-MAD (114 atoms): 3,607 s on 16 vCPUs (Intel Xeon).", "rev-vdW-DF2 search for a saddle and its ends in our DFT code, with the learned potential PET-MAD choosing the steps, 2 runs (114 atoms): 790 to 1,949 s each on 16 vCPUs (AMD EPYC).", "rev-vdW-DF2 relaxation of a slab in our DFT code (96 atoms): 58 s on 16 vCPUs (AMD EPYC).", "rev-vdW-DF2 single point on a slab in our DFT code, with a search for lower electronic states, 3 runs (96 to 114 atoms): 37 to 747 s each on 16 vCPUs (AMD EPYC, Intel Xeon).", "r²SCAN+rVV10 single point on a slab in our DFT code, with a search for lower electronic states, 2 runs (96 to 114 atoms): 276 to 296 s each on 16 vCPUs (AMD EPYC).", "optB88-vdW single point on a slab in our DFT code, with a search for lower electronic states, 2 runs (96 to 114 atoms): 70 to 103 s each on 16 vCPUs (AMD EPYC).", "RPBE single point on a slab in our DFT code, with a search for lower electronic states, 2 runs (96 to 114 atoms): 52 to 145 s each on 16 vCPUs (AMD EPYC, Intel Xeon).", "searches for saddles and their ends with a learned potential, and not DFT (114 atoms): 32 s on one shared H100.", "rev-vdW-DF2 force constants of an adsorbate by finite differences in our DFT code, 3 runs (114 atoms): 958 to 6,161 s each on 16 vCPUs (AMD EPYC, Intel Xeon)."]}